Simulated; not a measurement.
{"formula": "Y3FeAl3Ge2", "space_group": "P-62m", "property": "electric field gradients and quadrupole couplings", "method": {"name": "r²SCAN", "program": "dft", "known_error": "These runs use the DFT code's usual PAW data, as the ground state did."}, "notes": ["The gradients are for atoms at rest. Vzz is the tensor's principal value of largest size. A coupling is the size of eQVzz/h, for the isotope's tabulated quadrupole moment Q (Stone, IAEA, INDC(NDS)-0833, 2021).", "The gradients are those of the magnetic state, whose order, uneven filling of the orbitals or slight distortion can give a site a gradient or an asymmetry that the structure's symmetry forbids. Where it makes a site's atoms differ, the largest is given. An NQR line leaves out the hyperfine field of that order, which would split it.", "The remaining notes are on the crystal's structure and ground state.", "r²SCAN can give a metal moments that are too large, or that the real one lacks, and can choose the wrong order."], "caution": "Some of these results are doubtful; see the notes after them.", "values": {"sites": {"Y": {"Vzz_1e21_V_per_m2": -1.48, "asymmetry": 0.88}, "Fe": {"Vzz_1e21_V_per_m2": -2.56, "asymmetry": 0.0}, "Al": {"Vzz_1e21_V_per_m2": -2.76, "asymmetry": 0.16, "Vzz_axis": "along c", "isotope": "27Al", "quadrupole_coupling_size_MHz": 9.78, "highest_NQR_line_MHz": 2.92}, "Ge": {"Vzz_1e21_V_per_m2": -8.09, "asymmetry": 0.0, "isotope": "73Ge", "quadrupole_coupling_size_MHz": 38.4, "highest_NQR_line_MHz": 6.39}}}, "structure": {"cell": {"a": 6.966, "c": 4.176}, "sites": [["Y", "3f", 0.4087, 0, 0], ["Fe", "1a", 0, 0, 0], ["Al", "3g", 0.775, 0, 0.5], ["Ge", "2d", "1/3", "2/3", 0.5]], "relaxed_in": "r²SCAN", "starting_structure": "a calculated one from the Alexandria database"}, "ground_state": {"method": "r²SCAN", "program": "dft", "energy_above_hull_meV_per_atom": 0, "magnetic_order": "antiferromagnetic"}, "notes_on_the_results": {"notes": ["By Löwdin's projections in the DFT code, Al's p orbital along the axis of Vzz holds 0.94 electrons, and the two across it 0.69 each on average. These counts move charge from anions to cations, so they compare only between sites with like neighbours, and to about 0.03 electron. In our tests such counts followed large changes of a gradient, but not always those of about 10%.", "At Y, Fe and Ge, a coarser mesh of k-points may change the gradient by up to a quarter, or by 0.04 × 10²¹ V/m² where it is small.", "Where the asymmetry is near 1, Vzz's sign and axis say little."]}, "run_times": {"this_property": ["r²SCAN single point with electric field gradients (18 atoms, 648 k-points, spin-polarised): 3.5 min on 4 vCPUs (Intel Xeon).", "r²SCAN single point with electric field gradients on a coarser k-mesh as a check (18 atoms, 294 k-points, spin-polarised): 3.6 min on 4 vCPUs (Intel Xeon).", "r²SCAN single point (18 atoms, 135 k-points, spin-polarised): 83 s on 4 vCPUs (AMD EPYC).", "Together these used 34 vCPU-minutes."]}}